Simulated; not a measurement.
{"formula": "Mg4Sb2O9", "space_group": "P-3c1", "property": "point defect", "of": {"defect": "Mg vacancy", "site": ["Mg", "4d", "1/3", "2/3", 0.3131]}, "method": {"name": "HSE06 supercell at one k-point, with the atoms held where r²SCAN left them after a search in PBEsol, and corrected for its size", "program": "VASP 6.6.1, with our DFT code for the band gap and the permittivities, and pydefect 0.10.1 for the correction", "known_error": "This sort of defect wasn't checked systematically, but donors' levels deeper than 0.1 eV were 0.3 eV from measured ones on average, and anion vacancies' 0.5 eV; it binds localised holes less deeply than our study in r²SCAN, by up to 2 eV in the widest gaps."}, "notes": ["VASP then ran HSE06 on six of the defect's structures and on the perfect cell, with the atoms held. Those are the states that were stable in r²SCAN or might become so, and the hybrid hasn't tested any other charge. The valence-band top is the perfect cell's highest level, moved by r²SCAN's step from its k-point to the true top, and the gap of 4.8 eV is HSE06's by our DFT code. These values leave out spin–orbit coupling, which hardly changes the ground state's gap.", "At a charge of 0 or above, the vacancy's holes can bond the anions around it in many ways. So further starting structures brought those anions together, or moved one towards the empty site. The most promising new structures, if any, were also relaxed in r²SCAN, and count where it finds them clearly lower. A still lower one isn't ruled out.", "Only the nearest neighbours are listed, so longer bonds may be left out.", "The remaining notes are on the crystal's structure and ground state.", "The gap in r²SCAN is typically 20 to 30% too narrow, by our tests."], "caution": "Some of these results are doubtful; see the notes after them.", "values": {"host_band_gap_eV": 4.82, "stable_charges": null, "transition_levels": [{"charges": "+3/+2", "above_valence_band_eV": null, "below_conduction_band_eV": null}, {"charges": "+2/+1", "above_valence_band_eV": null, "below_conduction_band_eV": null}, {"charges": "+1/-1", "above_valence_band_eV": null, "below_conduction_band_eV": null}, {"charges": "-1/-2", "above_valence_band_eV": 1.68, "below_conduction_band_eV": 3.15}]}, "structure": {"cell": {"a": 5.169, "c": 13.962}, "sites": [["Mg", "4d", "1/3", "2/3", 0.0175], ["Mg", "4d", "1/3", "2/3", 0.3131], ["Sb", "4c", 0, 0, 0.1441], ["O", "6f", 0.2864, 0, 0.25], ["O", "12g", 0.0288, 0.3525, 0.9144]], "relaxed_in": "r²SCAN", "starting_structure": "a calculated one from the Alexandria database"}, "ground_state": {"method": "r²SCAN", "program": "our DFT code", "energy_above_hull_meV_per_atom": 0, "magnetic_order": "none"}, "notes_on_the_results": {"notes": ["Charges from +4 to −2 were calculated, in a supercell of 120 atoms whose images lie 10.3 Å apart. There, at one mean-value k-point, away from Γ, VASP relaxed 53 defect structures with PBEsol, and then, with r²SCAN, the best at each charge that the defect held. A relaxation stops, often at its first step in the second functional, once it is predicted to gain under 4 meV more in the first or 8 meV in the second, and that gain is counted. One that runs out of steps may have up to 50 meV left. The size correction (after Kumagai and Oba) uses a static permittivity of 8.3 to 11.1 by axis. Of two sites it is on the one that is lowest at a charge of −2, by 0.65 eV in PBEsol. Its other charges were started only there, and on another site its levels may differ.", "As the Fermi level rises through the gap, the defect's charge seems to go from +3 to +2, then +1, then −1, then −2. (+3/+2) isn't settled, and came out 0.49 eV above the valence-band top and 4.33 eV below the conduction-band bottom. (+2/+1) isn't settled, and came out 0.61 eV above the valence-band top and 4.21 eV below the conduction-band bottom. (+1/−1) isn't settled: at a charge of 0, a further hole may well be held like the one before it, but this method can't show by how much. Whatever that state's energy, the charges +1 and −1 cross 1.30 eV above the valence-band top and 3.52 eV below the conduction-band bottom, so the acceptor level is at least that deep. The charge of +1 may not be stable at all, since the state at a charge of 0 may lie lower. (−1/−2) lies 1.68 eV above the valence-band top and 3.15 eV below the conduction-band bottom.", "Counting from the valence-band top, the study from r²SCAN's energies, in the same gap, has (+3/+2) at 0.58 eV; (+2/+1) at 0.60 eV; (+1/−1) unsettled at 1.03 eV; (−1/−2) at 2.30 eV. That study's energy at a charge of −1 isn't plain r²SCAN's, whose self-interaction tends to spread a carrier. The trapped hole's energy is taken from its orbital, as calculated in the same structure without that carrier. Not all of that study's levels are settled.", "At a charge of −2, its 6 nearest O (at first 2.05 to 2.14 Å away) move about 0.15 Å outwards. At a charge of −1, with one unpaired electron and 78% of the atoms' spin on one O, its 6 nearest O (at first 2.05 to 2.14 Å away) move about 0.15 Å outwards. At a charge of +1, with one unpaired electron and 92% of the atoms' spin on two O, one O atom nearby moves 1.2 Å, and then has 1 O at 1.36 Å. At a charge of +2, one O atom nearby moves 2.0 Å, into the empty site, and then has 2 O at 1.49 Å. At a charge of +3, with one unpaired electron and 78% of the atoms' spin on two O, one O atom nearby moves 2.0 Å, into the empty site, and then has 2 O at 1.33 to 1.42 Å.", "At a charge of +1, HSE06 leaves a force of 2.1 eV/Å, net of any in the perfect cell, on an atom, so that state might gain up to some tenths of an eV by relaxing. With self-interaction taken out, the study in r²SCAN traps a hole 2.30 eV from the valence-band top, at a charge of −1. Methods can differ by half an eV or more on such a carrier, even on one structure.", "HSE06 often makes so wide a gap too narrow, by a few tenths of an eV or, in the widest, by over 2 eV, so levels may lie further from one edge or both than is given, and one just inside the true gap may be missed."]}, "run_times": {"this_property": ["Our DFT code, HSE06 single point (30 atoms, 36 k-points): 46 s on 16 vCPUs (AMD EPYC).", "Our DFT code, r²SCAN single point with band energies (30 atoms, 72 k-points, bands at 4 k-points): 16 s on 4 vCPUs (AMD EPYC).", "Our DFT code, r²SCAN DFPT Γ-point phonons, permittivity and Born charges with their ground state (30 atoms, 36 k-points, further k-points of its own for the field's response): 64 s on 16 vCPUs (AMD EPYC).", "pydefect, finite-size charge corrections, 68 runs: 2 to 6 s each on 4 vCPUs, summing to 2.9 min.", "Its runs, timed or not, include those on the perfect crystal, and the semilocal search for the defect's structures."]}}